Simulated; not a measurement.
{"formula": "V2O3(OH)2", "space_group": "C2/m", "property": "dielectric response", "method": {"name": "r²SCAN+U+rVV10 (U = 1 eV on V) finite displacements for the vibrations and the Born charges, by forces and Berry phases, and HSE06 perturbation theory for the electronic permittivity, at 0 K, in its magnetic order", "program": "dft", "known_error": "In our tests of this method on magnetic insulators in which HSE06 gave a value, most of them with a U, the electronic permittivity was typically 5% from the measured one (12 crystals, whose mean errors reached 10%), and the static one typically 7% (15, many measured at room temperature, whose mean errors reached 21%), but no tested crystal was molecular or hydrogen-bonded or was made of layers or chains."}, "notes": ["Perturbation theory here doesn't take r²SCAN with spin, so the electronic permittivity is HSE06's, on the same structure.", "Any group that turns in the real crystal, and would add to the static permittivity, is held here in one orientation.", "The indices and the reflectance, at normal incidence, hold well below the gap and above the vibrations, and the polarisability is by Clausius and Mossotti's relation. A single permittivity is a mean over directions, and the single index and the reflectance follow from the mean electronic permittivity. The principal indices are listed lowest first, and the birefringence is their spread.", "Tensors have x along a and y in the plane of a and b, and a Born tensor is that of the atom at its site's listed position, with a row for each direction of the field. An element's sites are numbered in the structure's order.", "The listed frequencies are harmonic, at Γ and transverse, with each degenerate set given once. Stability away from Γ wasn't calculated.", "The remaining notes are on the crystal's structure and ground state.", "r²SCAN+U+rVV10 can choose the wrong magnetic order, or give one to a crystal that really has none.", "A U can give moments to a compound with one d electron that really has none, as it does the metal SrVO₃, and VO₂, whose ions really pair."], "caution": "Some of these results are doubtful; see the notes after them.", "values": {"static_permittivity": 36.0, "electronic_permittivity": 4.96, "ionic_permittivity": 31.1, "refractive_index": 2.23, "principal_refractive_indices": [1.891, 2.232, 2.514], "birefringence": 0.624, "reflectance_below_the_gap": 0.145, "electronic_polarisability_Å3_per_formula_unit": 11.6, "static_permittivity_tensor": [[75.3, 0, -5.74], [0, 25.1, 0], [-5.74, 0, 7.73]], "electronic_permittivity_tensor": [[6.24, 0, -0.48], [0, 4.98, 0], [-0.48, 0, 3.66]], "born_charges_e": [{"site": "V", "mean": 5.47, "tensor": [[7.98, 0, -0.71], [0, 5.73, 0], [-0.47, 0, 2.7]]}, {"site": "O1", "mean": -3.49, "tensor": [[-8.09, 0, 2.42], [0, -1.36, 0], [1.15, 0, -1.01]]}, {"site": "O2", "mean": -2.59, "tensor": [[-3.36, 0, -0.31], [0, -2.57, 0], [0.27, 0, -1.84]]}, {"site": "O3", "mean": -2.04, "tensor": [[-1.09, 0, 0.37], [0, -2.52, 0], [0.14, 0, -2.49]]}, {"site": "H", "mean": 0.9, "tensor": [[0.51, 0, -0.55], [0, 0.05, 0], [-0.51, 0, 2.14]]}], "infrared_active_frequencies_cm-1": [185, 215, 221, 361, 387, 459, 493, 621, 759, 810, 1055, 2922], "permittivity_that_each_adds": [1.12, 17.9, 4.51, 3.58, 2.12, 0.05, 0.64, 0.04, 0.63, 0.17, 0.03, 0.24], "other_optical_frequencies_cm-1": [153, 179, 235, 406, 438, 493, 497, 566, 655, 879, 1067, 2918], "highest_polar_longitudinal_frequency_cm-1": 3189}, "structure": {"cell": {"a": 11.591, "b": 2.995, "c": 4.919, "beta": 92.39}, "sites": [["V", "4i", 0.1441, 0, 0.8905], ["O", "2a", 0, 0, 0], ["O", "4i", 0.3116, 0, 0.8629], ["O", "4i", 0.3698, 0, 0.3604], ["H", "4i", 0.3558, 0, 0.5601]], "relaxed_in": "r²SCAN+U+rVV10 (U = 1 eV on V)", "starting_structure": "a calculated one from the Materials Project"}, "ground_state": {"method": "r²SCAN+U+rVV10", "program": "dft", "energy_above_hull_meV_per_atom": 46, "magnetic_order": "ferromagnetic", "kind_of_order_is_decided_in_this_method": false}, "notes_on_the_results": {"notes": ["Light that passes straight through the layers has indices of 2.232 and 2.485, which differ by 0.253.", "For a field straight across the layers the static permittivity is 7.73. Of the 31.1 that the ions add to the mean permittivity, 17.9 comes from the vibration at 215 cm⁻¹ (kinetic energy 61% O and 38% V), 4.51 from that at 221 cm⁻¹ (76% O and 24% V) and 3.58 from that at 361 cm⁻¹ (94% O). The lowest vibration that adds 0.1 or more is at 185 cm⁻¹ (92% O), and adds 1.12. The polar vibrations' mean frequency, weighted by what each adds and taken over inverse squares, is 235 cm⁻¹.", "The lowest optical vibration's kinetic energy is 83% V and 16% O, and the highest one's 93% H.", "A proton lies in a short hydrogen bond, which harmonic vibrations describe poorly.", "Where the gap without exact exchange is narrow or closed, as it is here, HSE06's electronic permittivity can be far off.", "The structure's symmetry forbids piezoelectricity.", "For comparison, the crystal was relaxed again and calculated wholly in PBEsol, with a U of 2.4 eV on V, without dispersion forces. Its volume there is 0.7% larger. Its gap on the k-mesh is then 0.77 eV. That gives a mean electronic permittivity of 6.37 and a static one of 31.3, with the lowest vibration at 154 cm⁻¹. That relaxation, and any run in PBEsol with phonons or Berry phases, count in this record's times, but not in its values.", "The remaining notes are on the crystal's structure and ground state.", "The magnetic order is undecided, since the lowest states are too close to rank with confidence.", "The gap depends on the order: in r²SCAN+U+rVV10 and on the same k-points, another state, with opposed spins and no net moment, has a gap that is 0.11 eV wider."]}, "run_times": {"this_property": ["r²SCAN+U+rVV10 finite-difference Γ-point phonons with their ground state (9 atoms, 288 k-points, spin-polarised): 2.7 min on 16 vCPUs (Intel Xeon).", "r²SCAN+U+rVV10 single point with Berry-phase polarisation, 19 runs (9 atoms, 1,352 k-points, spin-polarised): 17 s to 1.9 min each on 16 vCPUs (Intel Xeon), summing to 18 min.", "HSE06 single point (9 atoms, 120 k-points, spin-polarised): 33 min on 16 vCPUs (Intel Xeon).", "HSE06 DFPT permittivity and Born charges with their ground state (9 atoms, 120 k-points, further k-points of its own for the field's response, spin-polarised): 5.5 min on 16 vCPUs (Intel Xeon).", "PBEsol+U single point, 5 runs (9 atoms, spin-polarised): from 5 s (60 k-points, light settings) to 16 s (480 k-points) on 4 vCPUs (AMD EPYC), summing to 43 s.", "PBEsol+U search for the lowest filling of the orbitals, 2 runs (9 atoms, 36 k-points, spin-polarised, light settings): 4 to 10 s each on 4 vCPUs (AMD EPYC).", "PBEsol+U relaxation, 2 runs (9 atoms, spin-polarised): 12 s (480 k-points, 2 steps) and 15 s (240 k-points, 9 steps) on 16 vCPUs (AMD EPYC).", "PBEsol+U single point with band energies (9 atoms, 480 k-points, bands at 355 k-points, spin-polarised): 10 s on 16 vCPUs (AMD EPYC).", "PBEsol+U single point with band energies (9 atoms, 480 k-points, bands at 47 k-points, spin-polarised): 20 s on 4 vCPUs (AMD EPYC).", "PBEsol+U DFPT Γ-point phonons, permittivity and Born charges with their ground state (9 atoms, 288 k-points, further k-points of its own for the field's response, spin-polarised): 76 s on 16 vCPUs (Intel Xeon).", "Together these used 17 vCPU-hours."]}}